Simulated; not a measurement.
{"fragment": "CH3NH", "formula": "CH4N", "face": "PtSi(011)", "about": "Part of a network of reactions for the thermal atomic layer deposition of PtSi on itself. The slab was cut from the crystal at rev-vdW-DF2's lattice (a = 5.657, b = 3.626, c = 5.967 Å), and is 8.2 Å thick, with its lowest 50% of atoms held and Si outermost. In rev-vdW-DF2 it had the lowest surface energy of 37 endings of 9 low-index faces that aren't polar, each in its smallest cell, at chemical potentials midway between those of the film's equilibria with its two neighbouring solids. In rev-vdW-DF2's tests of this slab with Cl, CO and an adatom, a finer k-mesh than the energies' moved an energy of adsorption by up to 0.02 eV (1.4%), and more held layers by 0.11 eV (9.7%), where the percentages are of those energies' mean size.", "method": "Plane-wave PAW DFT. rev-vdW-DF2 made the structures and vibrations, from starts that learned potentials proposed, and r²SCAN+rVV10, optB88-vdW and RPBE are single points on those structures. optB88-vdW is close kin to rev-vdW-DF2, so their agreement shows little, and RPBE has no dispersion, so it binds large fragments too weakly. A star marks what is adsorbed. Each fragment is alone in its cell on a clean face, where a film that grows is crowded and rough. Energies are electronic, with no zero-point energy unless they say so. The slab is Pt48Si48, with its lowest 48 atoms held, in a cell of 1.58 nm² by 25 Å, with a dipole correction. Its k-mesh is 2×2 shifted for structures and 2×2 shifted for energies, which are extrapolated from a Gaussian smearing of 0.2 eV. Each energy had a search for lower electronic states. rev-vdW-DF2's also tested for a magnet, and the other methods have spin only where it found one. Free molecules and solids were relaxed in rev-vdW-DF2 too, in cells and meshes of their own, and each method has one cutoff for them and the slab. Atoms count as bonded within 1.22 times the sum of their covalent radii plus 0.1 Å, and hollows of different stacking aren't told apart. Wavenumbers are with the slab held still, so by the reduced mass the stretch of a bond to one of its atoms is too low, by up to about half where that atom is much the lighter.", "search": "The learned potential PET-MAD relaxed 40 starts, which were made by docking it at random sites. It then tried 16 changes to the lowest. Another learned potential relaxed 96 more starts. DFT relaxed 5 of the proposed structures.", "known_errors": ["Against 9 binding energies of H, O and small molecules on Ru, Rh and Ir, derived from measurements, the mean absolute error was 0.33 eV (29% of the mean size) in rev-vdW-DF2, 0.49 (43%) in r²SCAN+rVV10, 0.33 (29%) in optB88-vdW and 0.29 (25%) in RPBE. In rev-vdW-DF2, all of them were too strong. RPBE's error is mostly that of NH₃ and two alkanes, which it binds too weakly or not at all. In rev-vdW-DF2, 7 differences between them of over 0.2 eV (0.61 on average) were 25% off, and 100% had the right sign. So rev-vdW-DF2 missed our pass mark (0.2 eV and 25%, with differences under 50% off and 85% right in sign). Trends between faces are barely tested. No measured case had a halogen, a precursor or a large ligand, or was on Mo or a compound.", "A random 75 early fragments were searched again, about three times as hard and from another seed. In rev-vdW-DF2 that found a state over 0.1 eV lower (3% of a mean formation energy) in 6 of them, by at most 0.8 eV. The larger ones among them had had about 50 to 65 starts on PET-MAD, where later ones have 112."], "first_starts_that_became_something_else_on_PET-MAD": {"CH2NH* + H*": 1}, "formation_energy_eV": {"reaction": "CH4(g) + NH3(g) → CH3NH* + 1.5 H2(g)", "rev-vdW-DF2": -0.32, "r²SCAN+rVV10": -0.41, "optB88-vdW": -0.37, "RPBE": 0.29, "range": "0.70 eV, 201% of their mean size (0.09 eV without RPBE)", "signs": "differ, but only by RPBE's"}, "in_rev-vdW-DF2": {"bonded": "N to 1 Si", "bonds_to_the_slab_Å": {"N5–Si(s)": [1.71]}, "own_bonds_Å": {"C1–H2": 1.1, "C1–H3": 1.1, "C1–H4": 1.1, "C1–N5": 1.46, "N5–H6": 1.02}, "bader_charge_e": -0.68, "bader_charges_e": {"C1": 0.35, "H2": 0.02, "H3": 0.02, "H4": 0.01, "N5": -1.46, "H6": 0.38}, "work_function_eV": {"clean": 5.07, "with_it": 4.72}, "largest_move_of_a_slab_atom_Å": 0.07, "poses_and_their_eV_above_it_on_the_structures_mesh": [["N to 1 Si", 0.0], ["N to 1 Si", 0.04]], "structure_Å": "C1 0.00 0.00 2.40; H2 0.40 0.94 2.00; H3 -0.28 0.16 3.45; H4 0.81 -0.75 2.36; N5 -1.16 -0.41 1.62; H6 -1.75 -1.11 2.07; Si(s) -1.43 -0.15 -0.05"}, "run_times": ["a search for a fragment's poses with the learned potential PET-MAD (102 atoms): 321 s on 16 vCPUs (AMD EPYC).", "relaxations with a learned potential, and not DFT (102 atoms): 13 s on one shared H100.", "rev-vdW-DF2 relaxation of a slab, 6 runs (96 to 102 atoms): 43 to 638 s each on 16 vCPUs (AMD EPYC, Intel Xeon).", "rev-vdW-DF2 single point on a slab, with a search for lower electronic states, 3 runs (96 to 102 atoms): 25 to 376 s each on 16 vCPUs (AMD EPYC).", "r²SCAN+rVV10 single point on a slab, with a search for lower electronic states, 2 runs (96 to 102 atoms): 137 to 160 s each on 16 vCPUs (AMD EPYC).", "optB88-vdW single point on a slab, with a search for lower electronic states, 2 runs (96 to 102 atoms): 42 to 57 s each on 16 vCPUs (AMD EPYC).", "RPBE single point on a slab, with a search for lower electronic states, 2 runs (96 to 102 atoms): 25 to 103 s each on 16 vCPUs (AMD EPYC, Intel Xeon).", "rev-vdW-DF2 force constants of an adsorbate by finite differences in the DFT code (102 atoms): 1,017 s on 16 vCPUs (AMD EPYC)."]}